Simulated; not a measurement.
{"series": "RhCl(PF3)2* → Rh(PF3)2* + Cl*, on the clean faces of conductors", "what_changes": "the face", "about": "These values are gathered from the members' own records, and the series may have further members that aren't given here. A pair of members is compared in the methods that have both. The methods disagree on it if two put it in opposite orders, each by more than any stated margin, and it's otherwise too close to tell if one is within that margin. Signs are counted likewise. A percentage is null where the mean size is within the margin. Agreement between methods doesn't show that they're right.", "quantities": [{"quantity": "the reaction's energy, in eV", "methods_and_checks": ["Plane-wave PAW DFT. rev-vdW-DF2 made the structures and vibrations, from starts that learned potentials proposed, and r²SCAN+rVV10, optB88-vdW and RPBE are single points on those structures. optB88-vdW is close kin to rev-vdW-DF2, so their agreement shows little, and RPBE has no dispersion, so it binds large fragments too weakly. A star marks what is adsorbed. Each fragment is alone in its cell on a clean face, where a film that grows is crowded and rough. Energies are electronic, with no zero-point energy unless they say so. Against 9 binding energies of H, O and small molecules on Ru, Rh and Ir, derived from measurements, the mean absolute error was 0.33 eV (29% of the mean size) in rev-vdW-DF2, 0.49 (43%) in r²SCAN+rVV10, 0.33 (29%) in optB88-vdW and 0.29 (25%) in RPBE. In rev-vdW-DF2, all of them were too strong. RPBE's error is mostly that of NH₃ and two alkanes, which it binds too weakly or not at all. In rev-vdW-DF2, 7 differences between them of over 0.2 eV (0.61 on average) were 25% off, and 100% had the right sign. So rev-vdW-DF2 missed our pass mark (0.2 eV and 25%, with differences under 50% off and 85% right in sign). Trends between faces are barely tested. No measured case had a halogen, a precursor or a large ligand, or was on Mo or a compound. In all 26 whole reactions that were checked against tabulated enthalpies (of metal halides, carbonyls and RuO₄), all four methods put the way from the gaseous precursor to the film too far uphill, by a mean 1.6 to 1.9 eV a molecule (47% to 57% of the mean size). Their spread doesn't show this error, and how it's shared among the steps is unknown."], "members": [{"member": "MnP-type RhSi(011)", "rev-vdW-DF2": -0.58, "r²SCAN+rVV10": -0.59, "optB88-vdW": -0.57, "RPBE": -0.41}, {"member": "Rh(100)", "note": "RhCl(PF3)2* is 0.17 eV higher in rev-vdW-DF2 in the lowest pose found with no bond past the usual limit. Rh(PF3)2* has a ligand that touches its Rh only by another atom than the usual P, which is 3.09 Å away. Rh(PF3)2* has a ligand that touches its Rh only by another atom than the usual P, which is 3.09 Å away.", "rev-vdW-DF2": -0.36, "r²SCAN+rVV10": -0.57, "optB88-vdW": -0.26, "RPBE": 0.02}, {"member": "Rh(111)", "rev-vdW-DF2": -0.06, "r²SCAN+rVV10": 0.01, "optB88-vdW": -0.04, "RPBE": -0.27}, {"member": "Rh(211)", "note": "RhCl(PF3)2* is 0.16 eV higher in rev-vdW-DF2 in the lowest pose found with no bond past the usual limit.", "rev-vdW-DF2": -0.59, "r²SCAN+rVV10": -0.58, "optB88-vdW": -0.63, "RPBE": -0.83}, {"member": "RhAl(110)", "rev-vdW-DF2": -0.86, "r²SCAN+rVV10": -0.91, "optB88-vdW": -0.85, "RPBE": -0.85}], "agreement": {"margin": 0.05, "all methods but RPBE": {"on_each_member's_sign": {"agree": 4, "disagree": 0, "too_close_to_tell": 1}, "on_each_pair's_order": {"agree": 7, "disagree": 0, "too_close_to_tell": 3}}, "all methods": {"on_each_member's_sign": {"agree": 3, "disagree": 0, "too_close_to_tell": 2}, "on_each_pair's_order": {"agree": 5, "disagree": 1, "too_close_to_tell": 4}}, "r²SCAN+rVV10 against rev-vdW-DF2": {"on_each_member's_sign": {"agree": 4, "disagree": 0, "too_close_to_tell": 1}, "on_each_pair's_order": {"agree": 7, "disagree": 0, "too_close_to_tell": 3}, "mean_difference": -0.038, "mean_absolute_difference_as_percent_of_the_mean_size": 14.3, "mean_absolute_difference_in_changes_between_members_as_percent_of_their_mean_size": 33.9}, "optB88-vdW against rev-vdW-DF2": {"on_each_member's_sign": {"agree": 4, "disagree": 0, "too_close_to_tell": 1}, "on_each_pair's_order": {"agree": 9, "disagree": 0, "too_close_to_tell": 1}, "mean_difference": 0.02, "mean_absolute_difference_as_percent_of_the_mean_size": 7.3, "mean_absolute_difference_in_changes_between_members_as_percent_of_their_mean_size": 15.8}, "RPBE against rev-vdW-DF2": {"on_each_member's_sign": {"agree": 4, "disagree": 0, "too_close_to_tell": 1}, "on_each_pair's_order": {"agree": 7, "disagree": 1, "too_close_to_tell": 2}, "mean_difference": 0.022, "mean_absolute_difference_as_percent_of_the_mean_size": 41.2, "mean_absolute_difference_in_changes_between_members_as_percent_of_their_mean_size": 88.5}}}, {"quantity": "the barrier, as the rise from the reactants to the highest of them, the top and the products, in eV", "methods_and_checks": ["Plane-wave PAW DFT. rev-vdW-DF2 made the structures and vibrations, from starts that learned potentials proposed, and r²SCAN+rVV10, optB88-vdW and RPBE are single points on those structures. optB88-vdW is close kin to rev-vdW-DF2, so their agreement shows little, and RPBE has no dispersion, so it binds large fragments too weakly. A star marks what is adsorbed. Each fragment is alone in its cell on a clean face, where a film that grows is crowded and rough. Energies are electronic, with no zero-point energy unless they say so. Against 15 barriers of small molecules on Ru, Rh, Ir and NiAl, derived from measurements (three are those of functionals that match molecular beams, one of them RPBE), the mean absolute error was 0.41 eV (46% of the mean size) in rev-vdW-DF2, 0.50 (55%) in r²SCAN+rVV10, 0.35 (39%) in optB88-vdW and 0.16 (18%) in RPBE. On average rev-vdW-DF2 put the 7 from the gas 0.56 eV (77%) too low, the 5 splittings on the surface 0.29 eV (31%) too low and the 3 recombinations 0.28 eV (22%) too high. In rev-vdW-DF2, 29 differences between them of over 0.2 eV (0.87 on average) were 58% off, and 86% had the right sign. So rev-vdW-DF2 missed our pass mark (0.2 eV and 25%, with differences under 50% off and 85% right in sign). RPBE met it. Trends between faces are barely tested. No measured case had a halogen, a precursor or a large ligand, or was on Mo or a silicide. In all 26 whole reactions that were checked against tabulated enthalpies (of metal halides, carbonyls and RuO₄), all four methods put the way from the gaseous precursor to the film too far uphill, by a mean 1.6 to 1.9 eV a molecule (47% to 57% of the mean size). Their spread doesn't show this error, and how it's shared among the steps is unknown."]}]}